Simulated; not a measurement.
{"formula": "YHf3Ru4", "space_group": "R-3m", "property": "plasma frequency and Fermi velocity", "method": {"name": "r²SCAN", "program": "The DFT code and BoltzTraP2 26.3.1", "known_error": "In our tests on 28 metals, its plasma frequencies missed the measured ones by 13% in the median and were mostly too high, most of all in the magnets Fe and FeSn, at 1.7 and 2.6 times the measured."}, "notes": ["BoltzTraP2 interpolated the bands from 396 irreducible k-points. The sums over the Fermi surface are at 300 K, without spin–orbit coupling. The plasma frequency is Drude's, unscreened. All electrons are taken to have one mean free path λ, which isn't calculated. Correlations that make electrons heavier are left out."], "structure": {"cell": {"a": 4.616, "c": 22.723}, "sites": [["Y", "3a", 0, 0, 0], ["Hf", "3b", 0, 0, 0.5], ["Hf", "6c", 0, 0, 0.2485], ["Ru", "6c", 0, 0, 0.128], ["Ru", "6c", 0, 0, 0.3787]], "relaxed_in": "r²SCAN", "starting_structure": "a calculated one from the Alexandria database"}, "values": {"plasma_frequency_eV": 5.09, "rms_fermi_velocity_1e5_m_per_s": 8.64, "resistivity_times_mean_free_path_1e-16_ohm_m2": 16.8, "lowest_plasma_frequency_eV": 5.07, "highest_plasma_frequency_eV": 5.12, "resistivity_times_mean_free_path_along_best_axis_1e-16_ohm_m2": 16.7, "resistivity_times_mean_free_path_along_worst_axis_1e-16_ohm_m2": 16.9}, "ground_state": {"method": "r²SCAN", "program": "dft", "energy_above_hull_meV_per_atom": 21, "magnetic_order": "none"}, "notes_on_the_results": {"notes": ["The plasma frequency is 5.07 eV in the ab plane and 5.12 along c, with a root mean square of 5.09. On their own k-mesh, these sums have 0.23 states per eV and atom at the Fermi level.", "The resistivity times λ is 16.9 × 10⁻¹⁶ Ω m² in the ab plane and 16.7 along c, with a harmonic mean of 16.8."]}, "run_times": {"this_property": ["r²SCAN single point with band energies, 2 runs (8 atoms, 392 k-points): 21 s (bands at 144 k-points) and 22 s (bands at 58 k-points) on 4 vCPUs (AMD EPYC).", "r²SCAN single point with band energies, 3 runs (8 atoms, 392 k-points): from 11 s (bands at 396 k-points) to 21 s (bands at 320 k-points) on 16 vCPUs (AMD EPYC), summing to 50 s.", "BoltzTraP2, band interpolation and Boltzmann transport, 3 runs (8 atoms, 2 bands): from 6 s (58 irreducible k-points) to 8 s (144 irreducible k-points) on 4 vCPUs (AMD EPYC), summing to 20 s.", "Together these used 18 vCPU-minutes."]}}